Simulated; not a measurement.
{"material": "amorphous Sn₀.₆Hf₀.₄O₂ on 4H-SiC", "family": "amorphous insulators on GaN and silicon carbide", "design": {"channel": "4H-SiC", "host": "Sn", "guest": "Hf", "share": 0.4, "nitrogen": 0}, "what": "one cell of amorphous Sn₀.₆Hf₀.₄O₂", "formula": "Hf14Sn21O70", "method": "Quenched from the melt with the learned potential PET-MAD, which also gave the vibrations, and relaxed with its cell in r²SCAN (our DFT code). The gap with vibrations is from one snapshot, so its difference from the gap at rest is noisy. A gap is at Γ. It passes over one filled level for every 20 anions, and up to as many empty ones that are spread over fewer than ten atoms. The optical permittivity is from r²SCAN in VASP.", "check_against_measurements": {"summary": "Barriers for holes were compared with 18 photoemission values from three groups, mostly of simple oxides on GaN. A change of insulator within one group's values was 0.63 eV off, against 1.03 eV for predicting no change, but among the metal oxides alone it was hardly better than predicting no change. Barriers for electrons failed the same check (1.6 eV off, no better than no change), and oxynitrides, the interface's own dipole and the other properties are unchecked.", "properties": {"barrier for holes": {"bar": "missed, with an error in a change of 0.63 eV, where 0.5 was allowed and predicting no change gives 1.03", "least_change_taken_as_resolved": "0.65 eV"}}, "failed": {"barrier for electrons": "an error in a change of 1.63 eV, against a bar of 0.50 and 1.60 for predicting no change"}}, "known_limit": "Against 12 measured cases on GaN and SiC, ten of this method's conduction edges were within about 0.8 eV, as often high as low. MgO's was about 3 eV too low, and that of an oxide of Al and Ti 1.5 eV too high. So a change in the barrier for electrons between insulators was no better than predicting none.", "caveats": ["By our own rule, a cell is partly crystallised if its cations' strongest Bragg peak is over half a perfect crystal's. Glassy ones have 0.15 to 0.4 of it, and some lie between.", "The hybrid's gaps of these glasses can miss those of real films by about 2 eV either way. Silica's is 9.9 eV against a measured 8.9 (Afanas'ev and Stesmans, 2000), and MgO's barriers on GaN are 2.3 eV for holes and 0.1 for electrons, against a measured 1.2 and 2.8 (Supardan and colleagues, 2019)."], "quench_ps": 14.4, "partly_crystallised": false, "density_g_cm3": 7.423, "optical_permittivity_zz": 4.036, "gap_ev": {"r2scan": 2.618, "hse06": 3.643, "dielectric_dependent_pbe0": 4.365, "dielectric_dependent_pbe0_with_vibrations": 4.148}, "cations": {"Hf": {"anions_around": 6.786, "median_bond_angstrom": 2.138}, "Sn": {"anions_around": 5.667, "median_bond_angstrom": 2.06}}, "largest_force_left_ev_angstrom": 0.047, "structure_from_learned_potential": {"lattice_angstrom": [[11.152, 0.0, 0.0], [0.0, 11.152, 0.0], [0.0, 0.0, 11.152]], "sites_fractional": [["Sn", 0.9509, 0.4169, 0.605], ["O", 0.2806, 0.3265, 0.5094], ["Sn", 0.2049, 0.7396, 0.3408], ["Sn", 0.6343, 0.7154, 0.0329], ["Hf", 0.8354, 0.9734, 0.469], ["O", 0.4678, 0.8546, 0.3132], ["O", 0.7064, 0.3676, 0.3932], ["Sn", 0.882, 0.7621, 0.2316], ["Sn", 0.3059, 0.4903, 0.4581], ["O", 0.5981, 0.7883, 0.5125], ["Sn", 0.4968, 0.6076, 0.6791], ["O", 0.7074, 0.9433, 0.3398], ["O", 0.7324, 0.0686, 0.0122], ["O", 0.0023, 0.0453, 0.4167], ["O", 0.0388, 0.6894, 0.318], ["O", 0.524, 0.2256, 0.9351], ["O", 0.2095, 0.0888, 0.5441], ["Hf", 0.9652, 0.2107, 0.3252], ["O", 0.4425, 0.0026, 0.5546], ["O", 0.3607, 0.0965, 0.3484], ["O", 0.2123, 0.8728, 0.4628], ["Sn", 0.6884, 0.2316, 0.5049], ["O", 0.2242, 0.5461, 0.877], ["Hf", 0.5937, 0.3943, 0.0027], ["Hf", 0.1686, 0.6127, 0.7067], ["O", 0.5787, 0.613, 0.1877], ["Sn", 0.6948, 0.3981, 0.7325], ["O", 0.9753, 0.9359, 0.9225], ["O", 0.1287, 0.1695, 0.2578], ["O", 0.9966, 0.2624, 0.9624], ["O", 0.0001, 0.3433, 0.447], ["O", 0.5721, 0.3518, 0.176], ["O", 0.764, 0.8856, 0.632], ["O", 0.7743, 0.7795, 0.892], ["Hf", 0.5304, 0.9989, 0.3835], ["O", 0.3368, 0.5204, 0.6921], ["O", 0.1774, 0.476, 0.3225], ["Sn", 0.0015, 0.5117, 0.3451], ["Hf", 0.5214, 0.6926, 0.3584], ["O", 0.7257, 0.8157, 0.1467], ["O", 0.2478, 0.7794, 0.7258], ["O", 0.8157, 0.3037, 0.6149], ["Hf", 0.176, 0.2337, 0.078], ["Hf", 0.2981, 0.4767, 0.1709], ["O", 0.6171, 0.2413, 0.6817], ["Sn", 0.3644, 0.1809, 0.5573], ["O", 0.5282, 0.457, 0.8044], ["O", 0.4551, 0.5909, 0.5051], ["Hf", 0.9161, 0.1, 0.9738], ["O", 0.0389, 0.6806, 0.83], ["O", 0.8719, 0.705, 0.6901], ["O", 0.3778, 0.2454, 0.7261], ["O", 0.5487, 0.0163, 0.7953], ["Sn", 0.1866, 0.033, 0.3657], ["Sn", 0.5767, 0.9161, 0.6459], ["O", 0.8547, 0.5808, 0.2413], ["O", 0.5143, 0.2196, 0.4502], ["O", 0.0988, 0.4508, 0.6828], ["O", 0.9564, 0.5413, 0.9858], ["O", 0.1934, 0.6246, 0.5161], ["Sn", 0.4587, 0.2499, 0.2733], ["O", 0.3723, 0.999, 0.9828], ["O", 0.0106, 0.928, 0.6576], ["O", 0.2023, 0.81, 0.9731], ["Sn", 0.1164, 0.6387, 0.9918], ["Hf", 0.6941, 0.4813, 0.2626], ["O", 0.1797, 0.8964, 0.2365], ["O", 0.3289, 0.2736, 0.1549], ["O", 0.3476, 0.6393, 0.3148], ["O", 0.9052, 0.556, 0.4976], ["O", 0.7292, 0.3108, 0.8912], ["Sn", 0.0839, 0.9021, 0.0785], ["O", 0.8807, 0.167, 0.1567], ["Hf", 0.1858, 0.9278, 0.639], ["Hf", 0.3544, 0.8503, 0.8856], ["O", 0.9584, 0.3733, 0.2335], ["Hf", 0.7497, 0.0419, 0.1921], ["O", 0.9177, 0.9398, 0.1919], ["Sn", 0.9243, 0.3882, 0.061], ["O", 0.4765, 0.7605, 0.9783], ["O", 0.6813, 0.6129, 0.3954], ["O", 0.4934, 0.7777, 0.7381], ["Sn", 0.8569, 0.6218, 0.8535], ["O", 0.0954, 0.0738, 0.0408], ["O", 0.4079, 0.4232, 0.317], ["Sn", 0.8825, 0.8813, 0.7751], ["O", 0.2202, 0.6327, 0.1334], ["O", 0.1445, 0.4074, 0.0885], ["O", 0.8032, 0.1435, 0.381], ["O", 0.579, 0.109, 0.2413], ["O", 0.8301, 0.0711, 0.804], ["O", 0.6686, 0.5621, 0.6466], ["O", 0.756, 0.4113, 0.1003], ["Hf", 0.7708, 0.6922, 0.5373], ["O", 0.8612, 0.8005, 0.4187], ["O", 0.6878, 0.5666, 0.9438], ["Sn", 0.3443, 0.4097, 0.8442], ["O", 0.8595, 0.4678, 0.7626], ["O", 0.2644, 0.2584, 0.9186], ["O", 0.291, 0.9998, 0.7674], ["Sn", 0.3827, 0.1272, 0.8636], ["O", 0.4147, 0.4542, 0.0123], ["O", 0.6685, 0.0503, 0.5328], ["Sn", 0.6665, 0.1418, 0.8477], ["O", 0.9971, 0.7463, 0.0862]]}, "structure_after_r2scan": {"lattice_angstrom": [[10.975, -0.014, 0.123], [-0.014, 10.979, -0.371], [0.123, -0.371, 11.361]], "sites_fractional": [["Sn", 0.9458, 0.4102, 0.6106], ["O", 0.3037, 0.3128, 0.4926], ["Sn", 0.2301, 0.7682, 0.2944], ["Sn", 0.632, 0.7081, 0.0456], ["Hf", 0.8346, 0.9623, 0.4501], ["O", 0.4196, 0.8333, 0.3139], ["O", 0.7494, 0.34, 0.3615], ["Sn", 0.9003, 0.7476, 0.2381], ["Sn", 0.318, 0.4806, 0.4548], ["O", 0.5966, 0.7798, 0.5135], ["Sn", 0.488, 0.6086, 0.6843], ["O", 0.6668, 0.9247, 0.3477], ["O", 0.73, 0.068, 0.0238], ["O", 0.992, 0.0719, 0.4358], ["O", 0.0611, 0.6724, 0.3072], ["O", 0.5073, 0.2205, 0.9392], ["O", 0.2307, 0.0925, 0.5491], ["Hf", 0.9394, 0.2168, 0.326], ["O", 0.4568, 0.009, 0.5457], ["O", 0.3432, 0.0908, 0.3157], ["O", 0.1957, 0.8779, 0.4449], ["Sn", 0.6833, 0.2255, 0.4836], ["O", 0.2436, 0.5685, 0.8748], ["Hf", 0.5934, 0.3915, 0.9948], ["Hf", 0.1648, 0.6068, 0.7096], ["O", 0.5635, 0.6111, 0.1884], ["Sn", 0.6767, 0.3928, 0.7205], ["O", 0.9779, 0.9473, 0.9369], ["O", 0.1124, 0.1797, 0.2669], ["O", 0.9838, 0.2921, 0.0011], ["O", 0.0127, 0.3385, 0.4552], ["O", 0.5646, 0.3297, 0.1586], ["O", 0.7714, 0.8697, 0.6295], ["O", 0.7818, 0.7824, 0.8866], ["Hf", 0.4975, 0.9905, 0.36], ["O", 0.3341, 0.5068, 0.6871], ["O", 0.2058, 0.4421, 0.3115], ["Sn", 0.0471, 0.5077, 0.3803], ["Hf", 0.5182, 0.685, 0.3724], ["O", 0.7419, 0.816, 0.1396], ["O", 0.2537, 0.7695, 0.6925], ["O", 0.8011, 0.2991, 0.6046], ["Hf", 0.1457, 0.2777, 0.1136], ["Hf", 0.328, 0.4989, 0.1765], ["O", 0.5642, 0.2906, 0.6142], ["Sn", 0.391, 0.1928, 0.574], ["O", 0.524, 0.4644, 0.8114], ["O", 0.4446, 0.6013, 0.5152], ["Hf", 0.9182, 0.1201, 0.9835], ["O", 0.0495, 0.6863, 0.839], ["O", 0.8904, 0.6954, 0.6853], ["O", 0.3618, 0.2483, 0.7449], ["O", 0.5453, 0.0098, 0.7875], ["Sn", 0.1727, 0.0535, 0.3764], ["Sn", 0.5913, 0.9242, 0.6326], ["O", 0.8393, 0.5739, 0.2158], ["O", 0.5176, 0.1899, 0.4165], ["O", 0.083, 0.4423, 0.7095], ["O", 0.9612, 0.5594, 0.9832], ["O", 0.1622, 0.5682, 0.5201], ["Sn", 0.4488, 0.2355, 0.2563], ["O", 0.3748, 0.0066, 0.9852], ["O", 0.0254, 0.9302, 0.6726], ["O", 0.2197, 0.8123, 0.9604], ["Sn", 0.1327, 0.6414, 0.003], ["Hf", 0.6728, 0.4596, 0.2618], ["O", 0.1726, 0.9242, 0.2245], ["O", 0.3192, 0.2944, 0.1564], ["O", 0.339, 0.626, 0.3322], ["O", 0.9023, 0.5426, 0.4974], ["O", 0.7064, 0.2953, 0.8638], ["Sn", 0.1113, 0.9248, 0.0575], ["O", 0.8874, 0.1342, 0.1611], ["Hf", 0.1964, 0.9263, 0.6306], ["Hf", 0.3763, 0.8579, 0.8767], ["O", 0.989, 0.3749, 0.2339], ["Hf", 0.7401, 0.0108, 0.1945], ["O", 0.8956, 0.9286, 0.2673], ["Sn", 0.9166, 0.442, 0.0928], ["O", 0.4893, 0.7736, 0.9776], ["O", 0.6728, 0.5907, 0.3964], ["O", 0.4978, 0.7836, 0.7352], ["Sn", 0.868, 0.6245, 0.8486], ["O", 0.1119, 0.1038, 0.0341], ["O", 0.455, 0.4283, 0.3232], ["Sn", 0.888, 0.8833, 0.7771], ["O", 0.2594, 0.6682, 0.1363], ["O", 0.1592, 0.4662, 0.0869], ["O", 0.7836, 0.1172, 0.36], ["O", 0.5626, 0.0786, 0.2154], ["O", 0.8269, 0.0657, 0.8185], ["O", 0.6601, 0.5602, 0.6444], ["O", 0.749, 0.3906, 0.0981], ["Hf", 0.7729, 0.6806, 0.5432], ["O", 0.8568, 0.7767, 0.4196], ["O", 0.6969, 0.5617, 0.9547], ["Sn", 0.3397, 0.4144, 0.8494], ["O", 0.8424, 0.4641, 0.7618], ["O", 0.2413, 0.2834, 0.9364], ["O", 0.2889, 0.9989, 0.7725], ["Sn", 0.3449, 0.1399, 0.8843], ["O", 0.4209, 0.4639, 0.0139], ["O", 0.7012, 0.0611, 0.5567], ["Sn", 0.6552, 0.118, 0.8782], ["O", 0.0205, 0.7681, 0.0975]]}, "run_times": ["r²SCAN and HSE06 on the channel's crystal in our DFT code (8 atoms): 8 s on 16 vCPUs (Intel Xeon).", "melt, quench and vibrations of the glass with PET-MAD, 6 runs (105 atoms): 1,326 to 1,436 s each on 4 vCPUs (Intel Xeon).", "r²SCAN relaxation of the glass in our DFT code, 6 runs (105 atoms): 171 to 917 s each on 16 vCPUs (AMD EPYC, Intel Xeon).", "levels of the glass in our DFT code, once with HSE06 and twice with dielectric-dependent PBE0, 6 runs (105 atoms): 366 to 795 s each on 16 vCPUs (AMD EPYC, Intel Xeon).", "melt and quench of the insulator on the channel with PET-MAD, 10 runs (279 atoms): 666 to 2,263 s each on 16 vCPUs (AMD EPYC, Intel Xeon).", "r²SCAN relaxation of the stack in our DFT code, 10 runs (375 atoms): 201 to 665 s each on 16 vCPUs (AMD EPYC, Intel Xeon)."]}